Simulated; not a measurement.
{"formula": "ScAuGa2", "space_group": "Cmcm", "property": "Mössbauer parameters", "of": {"nucleus": "197Au"}, "method": {"name": "r²SCAN", "program": "dft", "known_error": "Those of linear gold(I) were 11 to 38% too small, and those of square-planar gold(III) up to 1.9 mm/s off, most of all where the measured one is near zero."}, "notes": ["Spin–orbit coupling is left out, which can move the gradients at and beside Au. In our tests it moved some heavy elements' by next to nothing, and Bi's in Bi₂Se₃ by over half.", "The line was fitted to shifts from −1.47 to +2.45 mm/s, so one outside that range may be further off."], "values": {"sites": {"Au": {"isomer_shift_mm_per_s": null, "quadrupole_splitting_mm_per_s": 1.02, "Vzz_1e21_V_per_m2": 9.14, "asymmetry": 0.58, "Vzz_axis": "along c"}}}, "structure": {"cell": {"a": 4.292, "b": 10.034, "c": 6.529}, "sites": [["Sc", "4c", 0, 0.0833, 0.25], ["Au", "4c", 0, 0.7943, 0.25], ["Ga", "8f", 0, 0.3798, 0.0483]], "relaxed_in": "r²SCAN", "starting_structure": "a calculated one from the Alexandria database"}, "ground_state": {"method": "r²SCAN", "program": "dft", "energy_above_hull_meV_per_atom": 4, "magnetic_order": "none"}, "notes_on_the_results": {"notes": ["The parameters are for atoms at rest. Velocities are for the γ ray of 77.3 keV. The splitting has the sign of eQVzz, for the ground level's tabulated quadrupole moment Q of +547 mb (Stone, IAEA, INDC(NDS)-0833, 2021).", "At Au the isomer shift comes out as +3.64 mm/s.", "By Löwdin's projections in the DFT code, Au's d orbitals hold 9.51 electrons, and dxy + dx²−y² − (dxz + dyz)/2 − dz² is 0.00, with z along the axis of Vzz. These counts move charge from anions to cations, so they compare only between sites with like neighbours, and to about 0.03 electron. A positive imbalance makes Vzz more positive, but uneven p orbitals, which aren't counted, often outweigh it.", "The isomer shift is against a source in Pt, from the density at the nucleus by a straight line that is fitted to the measured shifts of 12 sites. It misses those by nearly a fifth of their range, so the shift isn't given as a value."]}, "run_times": {"this_property": ["r²SCAN single point with electric field gradients (8 atoms, 3,000 k-points): 2.2 min on 4 vCPUs (Intel Xeon).", "r²SCAN single point with electric field gradients on a coarser k-mesh as a check (8 atoms, 1,350 k-points): 41 s on 4 vCPUs (Intel Xeon).", "r²SCAN single point (8 atoms, 600 k-points): 19 s on 4 vCPUs (AMD EPYC).", "Together these used 13 vCPU-minutes."]}}